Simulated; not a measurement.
{"title": "Selective deposition: binding and first reactions of MoO₂Cl₂ [dichlorodioxomolybdenum] on bare TiC(100)", "notation": "A star marks what is bound to the surface.", "series": [{"series": "Selective deposition: MoO₂Cl₂ [dichlorodioxomolybdenum] on each surface", "what_changes": "the surface"}, {"series": "Selective deposition: each precursor on bare TiC(100)", "what_changes": "the precursor"}], "method": {"slab": "The slab was cut from the bulk crystal, with 4 atomic layers. The lowest 2 are held at the bulk's places. For this record DFT relaxed all but the 52 held atoms of the slab's 104 (Ti₅₂C₅₂), in a periodic cell of 11.02 by 11.02 Å at 90° (1.21 nm²) that is 25 Å high.", "dft": "Plane-wave PAW DFT, with a cutoff of 540 eV (around which the plane waves fade out), a 3×3 mesh of k-points centred on Γ, Gaussian smearing of 0.2 eV and a dipole correction. Each gas is one molecule in a box, at the same cutoff. Structures were converged on r²SCAN+rVV10's own forces, to 0.03 eV/Å unless a doubt says otherwise, by our optimiser, in which a learned potential only chooses the next point. Each energy is then a single point with a search for lower electronic states, magnetic ones included. The values in optB88-vdW, rev-vdW-DF2 and RPBE are such single points on r²SCAN+rVV10's structures, and not those methods' own minima or saddles. RPBE has no dispersion term, so can put a state that dispersion binds, as it does a large adsorbed molecule, far too high.", "search_for_poses": "Poses of the whole molecule were proposed by the learned potential PET-MAD-S 1.6.0 and another learned potential, from 208 starts and by brief heating. DFT relaxed 3 of the lowest. The bound state is the lowest that stayed whole, of those and of the reactions' own starts, and a lower one may exist.", "search_for_reactions": "The sorts of reaction were chosen by rule, from the molecule's groups and the face's sites. Each was searched with the potential PET-MAD (PET-MAD-S 1.6, learned from r²SCAN without spin), with D3(BJ) added, from many docked starts at a few sites of each kind and from the lowest poses, by climbing from half-made bonds and by driving them. DFT followed the likeliest paths of the likeliest sorts, going by their tops and by how firmly their products are held. A product is its own path's, and a lower one may lie at another site. A saddle has a negative curvature in DFT, and was followed down on both sides. No barrier was searched for between the gas, the bound state and a path's own start. A lower path, or another reaction altogether, may exist.", "warnings": "The optimiser's points go through the program's interface for dynamics, which can warn of a trajectory's energy whenever the search jumps to an unrelated structure. A real change of electronic state at a given structure shows against its single point, and is then listed as a doubt.", "states": "All of these are r²SCAN+rVV10's, unless a key names another method. An atom's number is its place in the cell, and a bonded neighbour is any atom within about 1.3 times the sum of the covalent radii, which at a saddle can be a mere contact. Energies count from the surface before the step, with any arriving gas far away. An imaginary wavenumber is from DFT's curvature along a direction that the optimiser's model gave, so its size is a lower limit. Atoms' moments are Hirshfeld's. Where a molecule has no bound empty level, its LUMO is a state of its box. A d band's centre is taken from 10 eV below the Fermi level to 5 eV above. The dipole is the whole cell's, and is positive where its positive end is on top. Lists of vibrations hold the other atoms still, and so can give a smaller imaginary one. Positions are those of the molecule and the atoms that hold it, with the vacuum along +z."}, "known_errors": ["This method's transition states missed our check against measurements: r²SCAN+rVV10 put 18 of 19, mostly of small molecules on silicon and metals, lower against the gas than experiments do, and was off by 0.38 eV on average (76% of their mean size, or 3.7 decades in a rate at 250 °C), and rev-vdW-DF2 by 0.30 eV (59%). A second check judged r²SCAN+rVV10's mean errors by pass marks that we fixed beforehand. Its measurements are mostly of small molecules, and its desorptions mostly of weakly bound ones, near 200 K. The 55 free-energy barriers to desorption from metals were 22% off, mostly too high, which passes, but is no better than guessing one value for all (rev-vdW-DF2 was 30% off, mostly too low, and misses). Without Au and Ag r²SCAN+rVV10's error is 32%, which would miss. The 31 on bare oxides and graphite were 18% off, which passes (rev-vdW-DF2 was 29% off, and misses). The 20 prefactors of desorption were 1.5 decades off, mostly too high, which only just passes, but is no better than guessing one value for all. The 16 free-energy barriers to a first reaction on metals were 26% off, mostly too low, which misses (rev-vdW-DF2 was 26% off, mostly too low, and misses). The 14 free-energy barriers to a layer's decomposition on metals were 51% off, mostly too high, which misses, and is no better than guessing one value for all (rev-vdW-DF2 was 50% off, and misses). The worst was four times too high, in a perfect layer that left its fragments no free site, and 3 more layers gave no value. The 10 chances that a precursor reacts at a collision were 4.2 decades off, too high in 8, which misses, and is no better than guessing one value for all (rev-vdW-DF2 was 4.0 decades off, too high in 8, and misses). About half of those references are our estimates from the dose that saturates a face, whereas the calculation is for its best site. The 12 chances that H₂ or CH₄ reacts at a collision with a metal were 1.6 decades off, too high in 12, which passes (rev-vdW-DF2 was 1.0 decades off, too high in 10, and passes). The 43 full layers' densities were 27% off, which misses. On metals the outcome was right for 42 of 43 molecules that react on heating, and 18 of 27 that leave whole, which misses. Another 5 of its slowest cases hadn't ended. No rate was checked for a precursor of Mo, Ru or Hf, on a native oxide, or for any precursor on a layer.", "In r²SCAN+rVV10, 39 bound states moved by 0.02 eV on average (1% of the binding), and by 0.2 eV at most. The tops of 34 fastest reactions moved by 0.11 eV (11% of the barrier): four were lower by 0.1 to 0.5 eV, and three were higher, the worst by 0.8 and 1.2 eV. Once a slower reaction's top fell by 0.5 eV, which made it the fastest. Both searches share their potentials and their rules for sites, so they can miss the same path.", "Outside the rates, energies are electronic ones, extrapolated to no smearing, with no zero-point, thermal or entropy terms and no spin–orbit coupling. They hold for this slab and coverage, and the slab's size wasn't varied for this case.", "The face is one ideal slab, without steps, defects or impurities other than any that its description names, and it carries one such molecule in each cell.", "These are calculated steps on ideal slabs, and no forecast of whether or where a film grows, even where the methods agree. A rule that we built on such steps called 22 of 50 published cases of selective deposition rightly (44%), where always saying “no selectivity” gets 25."], "binding": {"value": {"quantity": "adsorption energy, which is negative where it binds. With its sign turned it's the barrier to desorption, if none lies in the way of adsorption", "eV": {"r²SCAN+rVV10": -3.62, "optB88-vdW": -3.39, "rev-vdW-DF2": -3.27, "RPBE": -1.44}, "agreement": "The slab's 3 methods with dispersion agree on the sign, and span 0.35 eV, or 10% of r²SCAN+rVV10's value. RPBE, without dispersion, has the same sign as r²SCAN+rVV10."}, "relaxed_poses_above_the_lowest_in_r²SCAN+rVV10_eV": "0.00, 0.00, 0.00. These are the relaxations' own energies, before any search for a lower magnetic state.", "held_by": "1 bond between its Mo and the face's C, 2 bonds between its O and the face's Ti and 2 bonds between its Cl and the face's Ti", "shortest_distances_Å": {"its Mo to the face's C": 1.89, "its O to the face's Ti": 2.0, "its Cl to the face's Ti": 2.55}, "its_most_stretched_bond": "Mo–Cl, by 10%", "states": {"the surface alone": {"bonded_neighbours_Å": {"Ti80": "C67 2.08, C93 2.16, C92 2.16, C94 2.16, C102 2.16", "C102": "Ti89 2.16, Ti79 2.16, Ti81 2.16, Ti80 2.16, Ti54 2.20"}, "bader_charges_e": {"Ti80": 1.78, "C102": -1.74}, "work_function_eV": 4.5, "d_band_centres_from_the_fermi_level_eV": {"Ti80": 1.31}, "dipole_e_Å": -0.26}, "the free molecule": {"bonded_neighbours_Å": {"Mo105": "O107 1.68, O106 1.68, Cl109 2.25, Cl108 2.25", "O107": "Mo105 1.68"}, "bader_charges_e": {"Mo105": 2.46, "O107": -0.75}, "homo_lumo_gap_eV": {"r²SCAN+rVV10": 4.18}}, "the bound molecule": {"bonded_neighbours_Å": {"Ti80": "O107 2.00, C93 2.07, C94 2.19, C67 2.22, C92 2.24, C102 2.30", "C102": "Mo105 1.89, Ti54 2.25, Ti81 2.26, Ti89 2.26, Ti80 2.30, Ti79 2.30", "Mo105": "O106 1.79, O107 1.79, C102 1.89, Cl109 2.47, Cl108 2.47", "O107": "Mo105 1.79, Ti80 2.00"}, "bader_charges_e": {"Ti80": 1.86, "C102": -1.57, "Mo105": 2.15, "O107": -0.97, "sum over the atoms from the gas": -1.05}, "work_function_eV": 5.25, "dipole_e_Å": -0.75}}, "vibrations": {"method": "r²SCAN+rVV10, harmonic, with imaginary wavenumbers written as negative", "moving_atoms": "CCl2MoO2", "zero_point_energy_less_the_reactants_eV": 0.06, "wavenumbers_per_cm": [839, 767, 761, 540, 531, 425, 375, 343, 319, 274, 243, 207, 181, 176, 157, 141, 115, 96]}, "positions_Å": "Ti54 8.90 10.59 10.33; C67 11.00 11.01 10.34; Ti79 9.33 8.35 12.56; Ti80 11.13 11.05 12.56; Ti81 8.44 12.82 12.51; Ti89 6.67 10.15 12.51; C92 11.50 8.85 12.47; C93 13.16 11.45 12.49; C94 10.63 13.19 12.46; C102 8.88 10.60 12.58; Mo105 9.11 10.45 14.45; O106 9.30 8.67 14.54; O107 10.82 10.96 14.54; Cl108 8.51 12.77 15.05; Cl109 6.74 10.11 15.05"}, "reactions": [{"sort": "scission of its Mo–Cl bond", "equation": "MoO₂Cl₂ → MoO₂Cl* + Cl*", "reacting_bonds": {"where_the_path's_search_began": "with only the ligand brought to a C atom bonded to five Ti", "bonds_to_break": ["Mo105–Cl109"], "pairs_that_the_search_drew_together": ["Cl109–C92"]}, "outcome": "One saddle was found on the path.", "values": [{"quantity": "barrier, from the bound molecule to the highest saddle", "eV": {"r²SCAN+rVV10": 1.15, "optB88-vdW": 1.05, "rev-vdW-DF2": 1.07, "RPBE": 0.79}, "agreement": "The slab's 3 methods with dispersion span 0.10 eV, or 9% of r²SCAN+rVV10's value."}, {"quantity": "energy of the highest saddle, from the reactants apart", "eV": {"r²SCAN+rVV10": -2.47, "optB88-vdW": -2.34, "rev-vdW-DF2": -2.19, "RPBE": -0.65}, "agreement": "The slab's 3 methods with dispersion agree on the sign, and span 0.28 eV, or 11% of r²SCAN+rVV10's value. RPBE, without dispersion, has the same sign as r²SCAN+rVV10."}, {"quantity": "reaction energy with all the products on the surface, from the reactants apart", "eV": {"r²SCAN+rVV10": -2.62, "optB88-vdW": -2.48, "rev-vdW-DF2": -2.31, "RPBE": -0.88}, "agreement": "The slab's 3 methods with dispersion agree on the sign, and span 0.31 eV, or 12% of r²SCAN+rVV10's value. RPBE, without dispersion, has the same sign as r²SCAN+rVV10."}], "states": [{"state": "the path's start", "is": "a minimum", "energy_eV": -3.62, "lengths_Å": {"Mo105–Cl109": 2.47, "Cl109–C92": 3.33}, "bonded_neighbours_Å": {"C92": "Ti79 2.06, Ti84 2.14, Ti80 2.18, Ti83 2.19, Ti58 2.19", "Mo105": "O106 1.79, O107 1.79, C101 1.89, Cl108 2.47, Cl109 2.47", "Cl109": "Mo105 2.47, Ti79 2.55"}, "bader_charges_e": {"C92": -1.7, "Mo105": 2.15, "Cl109": -0.63, "sum over the atoms from the gas": -1.05}, "work_function_eV": 5.25, "dipole_e_Å": -0.75, "other_bonds_since_the_reactants": "Ti79–Cl109, Ti88–O106, Ti89–Cl108, Ti91–O107 and C101–Mo105 formed"}, {"state": "the saddle", "is": "a saddle", "energy_eV": -2.47, "lengths_Å": {"Mo105–Cl109": 4.01, "Cl109–C92": 2.89}, "imaginary_wavenumber_per_cm": 65, "bonded_neighbours_Å": {"C92": "Ti79 2.08, Ti80 2.11, Ti58 2.11, Ti84 2.12, Ti83 2.25", "Mo105": "O107 1.75, O106 1.76, C101 1.92, Cl108 2.28", "Cl109": "Ti83 2.46"}, "bader_charges_e": {"C92": -1.64, "Mo105": 2.16, "Cl109": -0.65, "sum over the atoms from the gas": -0.95}, "work_function_eV": 5.3, "dipole_e_Å": -0.78, "other_bonds_since_the_reactants": "Ti83–Cl109, Ti88–O106, Ti91–O107 and C101–Mo105 formed"}, {"state": "the path's end", "is": "a minimum", "energy_eV": -2.62, "lengths_Å": {"Mo105–Cl109": 4.99, "Cl109–C92": 3.29}, "bonded_neighbours_Å": {"C92": "Ti79 2.07, Ti80 2.13, Ti84 2.16, Ti58 2.17, Ti83 2.22", "Mo105": "O107 1.75, O106 1.75, C101 1.92, Cl108 2.28", "Cl109": "Ti83 2.31"}, "bader_charges_e": {"C92": -1.69, "Mo105": 2.15, "Cl109": -0.64, "sum over the atoms from the gas": -0.93}, "work_function_eV": 5.37, "dipole_e_Å": -0.83, "other_bonds_since_the_reactants": "Ti83–Cl109, Ti88–O106, Ti91–O107 and C101–Mo105 formed"}], "vibrations_at_its_top": {"method": "r²SCAN+rVV10, harmonic, with imaginary wavenumbers written as negative", "moving_atoms": "CCl2MoO2", "zero_point_energy_less_the_reactants_eV": 0.03, "wavenumbers_per_cm": [871, 833, 755, 539, 512, 418, 376, 335, 299, 226, 200, 181, 143, 119, 107, 71, 51, -37]}, "positions_Å": {"the saddle": "Ti58 0.43 8.88 10.30; Ti79 -1.59 8.50 12.46; Ti80 0.01 11.04 12.37; Ti83 0.83 6.77 12.56; Ti84 2.53 9.35 12.39; Ti88 -6.06 7.61 12.53; Ti91 -3.34 5.82 12.52; C92 0.44 8.97 12.41; C101 -3.79 8.07 12.67; Mo105 -4.04 7.72 14.53; O106 -5.80 7.62 14.58; O107 -3.40 6.09 14.60; Cl108 -3.23 9.46 15.77; Cl109 -0.05 7.37 14.77", "the path's end": "Ti58 0.44 8.88 10.30; Ti79 -1.62 8.50 12.40; Ti80 0.00 11.03 12.38; Ti83 0.85 6.76 12.65; Ti84 2.53 9.34 12.40; Ti88 4.96 7.61 12.52; Ti91 -3.33 5.82 12.52; C92 0.41 8.93 12.47; C101 -3.80 8.07 12.66; Mo105 -4.04 7.71 14.53; O106 -5.80 7.65 14.60; O107 -3.43 6.07 14.60; Cl108 -3.01 9.33 15.75; Cl109 0.84 6.83 14.96"}}, {"sort": "scission of its Mo–O bond", "equation": "MoO₂Cl₂ → MoOCl₂* + O*", "reacting_bonds": {"where_the_path's_search_began": "with the molecule's Mo brought to a Ti atom bonded to five C and eight Ti, and its O to a C atom bonded to five Ti", "bonds_to_break": ["Mo105–O106"], "pairs_that_the_search_drew_together": ["Mo105–Ti87", "O106–C95"]}, "outcome": "One saddle was found on the path.", "values": [{"quantity": "barrier, from the bound molecule to the highest saddle", "eV": {"r²SCAN+rVV10": 1.86, "optB88-vdW": 1.77, "rev-vdW-DF2": 1.7, "RPBE": 1.52}, "agreement": "The slab's 3 methods with dispersion span 0.16 eV, or 9% of r²SCAN+rVV10's value."}, {"quantity": "energy of the highest saddle, from the reactants apart", "eV": {"r²SCAN+rVV10": -1.76, "optB88-vdW": -1.62, "rev-vdW-DF2": -1.57, "RPBE": 0.08}, "agreement": "The slab's 3 methods with dispersion agree on the sign, and span 0.19 eV, or 11% of r²SCAN+rVV10's value. RPBE, without dispersion, has the opposite sign to r²SCAN+rVV10."}, {"quantity": "reaction energy with all the products on the surface, from the reactants apart", "eV": {"r²SCAN+rVV10": -2.3, "optB88-vdW": -2.12, "rev-vdW-DF2": -2.07, "RPBE": -0.28}, "agreement": "The slab's 3 methods with dispersion agree on the sign, and span 0.23 eV, or 10% of r²SCAN+rVV10's value. RPBE, without dispersion, has the same sign as r²SCAN+rVV10."}], "notes": ["In the potential, 2 of the 27 paths that were found reached the product with no saddle."], "states": [{"state": "the saddle", "is": "a saddle", "energy_eV": -1.76, "lengths_Å": {"Mo105–O106": 2.58, "Mo105–Ti87": 3.01, "O106–C95": 1.37}, "imaginary_wavenumber_per_cm": 144, "bonded_neighbours_Å": {"Ti87": "O106 2.03, C99 2.09, C100 2.10, C74 2.10, C96 2.28, C95 2.30", "C95": "O106 1.37, Ti82 2.20, Ti86 2.23, Ti61 2.25, Ti83 2.25, Ti87 2.30", "Mo105": "O107 1.69, C96 1.94, Cl109 2.32, Cl108 2.34", "O106": "C95 1.37, Ti87 2.03, Ti86 2.49"}, "bader_charges_e": {"Ti87": 1.79, "C95": -0.63, "Mo105": 1.94, "O106": -1.15, "sum over the atoms from the gas": -1.19}, "work_function_eV": 4.82, "dipole_e_Å": -0.47, "other_bonds_since_the_reactants": "Ti83–Cl108, Ti84–Cl109, Ti86–O106 and C96–Mo105 formed"}, {"state": "the path's end", "is": "a minimum", "energy_eV": -2.3, "lengths_Å": {"Mo105–O106": 3.68, "Mo105–Ti87": 3.34, "O106–C95": 1.36}, "bonded_neighbours_Å": {"Ti87": "C74 2.09, C99 2.10, C100 2.13, C95 2.25, C96 2.29, O106 2.10", "C95": "O106 1.36, Ti82 2.21, Ti86 2.22, Ti61 2.22, Ti83 2.24, Ti87 2.25", "Mo105": "O107 1.74, C96 1.90, Cl109 2.33, Cl108 2.37", "O106": "C95 1.36, Ti86 2.09, Ti87 2.10"}, "bader_charges_e": {"Ti87": 1.77, "C95": -0.58, "Mo105": 1.74, "O106": -1.15, "sum over the atoms from the gas": -1.54}, "moments_muB": {"cell": 0.7, "Ti87": 0.06, "C95": 0.0, "Mo105": 0.49, "O106": 0.01}, "work_function_eV": 4.9, "dipole_e_Å": -0.51, "other_bonds_since_the_reactants": "Ti83–Cl108, Ti84–Cl109, Ti86–O106, Ti87–O106, Ti88–O107 and C96–Mo105 formed"}]}], "rates": {"about": "Rates are by transition-state theory, from each named method's energies on r²SCAN+rVV10's structures, with a value for each temperature. The spread is the range of the methods' logarithms. rev-vdW-DF2 and optB88-vdW are close kin, so their agreement shows little. Gases are ideal, with their translation, rigid rotation, symmetry number and spin. Calculated vibrations are r²SCAN+rVV10's harmonic ones, of the whole molecule and of the surface's light atoms that it engages. A small imaginary one counts as real, and any under 50 cm⁻¹ is raised to that. Estimated vibrations come from a rule of ours, which turns a gas's rigid motions into soft vibrations and is fitted to calculated ones, so their prefactors are only typical ones. On 919 calculated states, most of them outside that fit, it misses the free energy's thermal part by 12% on average (about 13-fold in a rate at 280 °C), and by far more with bulky ligands, so it's shifted to match a like calculated state where there is one. Every site is taken to cover 0.2 nm², to match the calculated one, to ignore its neighbours and to trap each molecule that strikes it while it's empty. Desorption follows from that by detailed balance. “At once” marks a constant over kT/h, about 10¹³ s⁻¹, where this theory fails and no spread is given. A reaction's rate is how fast an unreacted site is converted for good, if that were its only reaction. A product can fall back until its by-product leaves, or until a further step uses it up, which is assumed to take a second. Only the time that a site spends unreacted is counted, so a rate can exceed that step's. The rate includes the wait for a molecule, so it can't exceed the collisions, and methods that all reach that limit may still differ on the barrier. Tunnelling, other conformers and a weakly bound molecule's free gliding are left out, so the spread isn't the whole error. These are single steps on an ideal face, and not rates of growth.", "celsius": [150, 250, 350, 450], "gas_pressure_Pa": 10, "log10_collisions_with_a_site_per_second": [4.3, 4.2, 4.2, 4.1], "the_whole_molecule": {"vibrations": "calculated", "entropy_of_adsorption_J_per_mol_K_at_250_C_and_1_bar": -219, "desorption": {"log10_prefactor_per_second_at_250_C": 19.5, "arrhenius_activation_energy_eV_at_250_C": {"r²SCAN+rVV10": 3.51, "rev-vdW-DF2": 3.16, "optB88-vdW": 3.28}, "log10_rate_constant_per_second": {"r²SCAN+rVV10": [-22.4, -14.4, -9.0, -5.1], "rev-vdW-DF2": [-18.2, -11.0, -6.1, -2.6], "optB88-vdW": [-19.6, -12.1, -7.1, -3.5], "spread": [4.2, 3.4, 2.9, 2.5]}}, "log10_share_of_sites_taken_if_it_did_not_react": {"r²SCAN+rVV10": [0.0, 0.0, 0.0, 0.0], "rev-vdW-DF2": [0.0, 0.0, 0.0, 0.0], "optB88-vdW": [0.0, 0.0, 0.0, 0.0], "spread": [0.0, 0.0, 0.0, 0.0]}}, "reactions": [{"equation": "MoO₂Cl₂ → MoO₂Cl* + Cl*", "note": "By r²SCAN+rVV10 at 150 °C its product mostly falls back, so its rate rests on the assumed further step, and would be higher if that is quicker.", "vibrations": "calculated", "over_its_transition_state_from_the_bound_molecule": {"log10_prefactor_per_second_at_250_C": 13.8, "arrhenius_activation_energy_eV_at_250_C": {"r²SCAN+rVV10": 1.15, "rev-vdW-DF2": 1.07, "optB88-vdW": 1.05}, "log10_rate_constant_per_second": {"r²SCAN+rVV10": [0.1, 2.7, 4.5, 5.8], "rev-vdW-DF2": [1.0, 3.5, 5.1, 6.3], "optB88-vdW": [1.3, 3.7, 5.3, 6.5], "spread": [1.2, 1.0, 0.8, 0.7]}}, "log10_reverse_rate_constant_per_second": {"r²SCAN+rVV10": [10.5, 10.8, 11.1, 11.2], "rev-vdW-DF2": [10.8, 11.1, 11.3, 11.4], "optB88-vdW": [10.6, 10.9, 11.1, 11.3], "spread": [0.3, 0.3, 0.2, 0.2]}, "log10_rate_of_first_reaching_its_product_per_site_per_second": {"r²SCAN+rVV10": [0.1, 2.7, 4.0, 4.1], "rev-vdW-DF2": [1.0, 3.4, 4.1, 4.1], "optB88-vdW": [1.3, 3.6, 4.1, 4.1], "spread": [1.2, 0.9, 0.1, 0.0]}, "log10_rate_per_site_per_second_if_it_were_the_only_reaction": {"r²SCAN+rVV10": [-10.4, -8.1, -6.6, -5.5], "rev-vdW-DF2": [-9.8, -7.6, -6.2, -5.1], "optB88-vdW": [-9.3, -7.2, -5.8, -4.8], "spread": [1.1, 0.9, 0.8, 0.7]}}, {"equation": "MoO₂Cl₂ → MoOCl₂* + O*", "note": "By r²SCAN+rVV10 at 150 °C its product mostly falls back, so its rate rests on the assumed further step, and would be higher if that is quicker.", "vibrations": "calculated and estimated", "over_its_transition_state_from_the_bound_molecule": {"log10_prefactor_per_second_at_250_C": 13.8, "log10_rate_constant_per_second": {"r²SCAN+rVV10": [-8.4, -4.1, -1.3, 0.8], "rev-vdW-DF2": [-6.4, -2.5, 0.1, 2.0], "optB88-vdW": [-7.2, -3.2, -0.5, 1.5], "spread": [2.0, 1.6, 1.4, 1.2]}}, "log10_rate_per_site_per_second_if_it_were_the_only_reaction": {"r²SCAN+rVV10": [-14.2, -11.2, -9.1, -7.7], "rev-vdW-DF2": [-12.7, -10.0, -8.1, -6.8], "optB88-vdW": [-13.6, -10.7, -8.8, -7.3], "spread": [1.5, 1.2, 1.0, 0.9]}}]}, "run_times": ["placing of the adsorbate's starts, by geometry alone: 3 s on 4 vCPUs (AMD EPYC).", "relaxations with a learned potential, and not DFT, 2 runs (109 atoms): 2 to 25 s each on one shared H100.", "anneals by molecular dynamics, and relaxations with a learned potential, and not DFT, 3 runs (109 atoms): 17 to 59 s each on one shared H100.", "search for poses with the learned potential PET-MAD-S 1.6.0 and D3 (109 atoms): 619 s on 16 vCPUs (Intel Xeon).", "r²SCAN+rVV10 relaxation, with the learned potential PET-MAD choosing the steps, 4 runs (104 to 109 atoms): 190 to 678 s each on 16 vCPUs (AMD EPYC, Intel Xeon).", "r²SCAN+rVV10 single point, with a search for lower electronic states, 8 runs (104 to 109 atoms): 602 to 2,148 s each on 16 vCPUs (AMD EPYC, Intel Xeon).", "r²SCAN+rVV10 relaxation of a molecule in the DFT code, with the learned potential PET-MAD choosing the steps (5 atoms): 22 s on 8 vCPUs (AMD EPYC).", "r²SCAN+rVV10 single point of a molecule in the DFT code, with a search for lower electronic states (5 atoms): 33 s on 8 vCPUs (AMD EPYC).", "search for the step's paths with the learned potential PET-MAD and D3(BJ), 2 runs (109 atoms): 1,643 to 2,838 s each on 16 vCPUs (AMD EPYC, Intel Xeon).", "r²SCAN+rVV10 search for saddles and their ends in the DFT code, with the learned potential PET-MAD choosing the steps, 2 runs (109 atoms): 1,468 to 7,612 s each on 32 vCPUs (AMD EPYC, Intel Xeon).", "rev-vdW-DF2 single point of a molecule in the DFT code, with a search for lower electronic states (5 atoms): 16 s on 8 vCPUs (AMD EPYC).", "optB88-vdW single point of a molecule in the DFT code, with a search for lower electronic states (5 atoms): 15 s on 8 vCPUs (AMD EPYC).", "RPBE single point of a molecule in the DFT code, with a search for lower electronic states (5 atoms): 9 s on 8 vCPUs (AMD EPYC).", "rev-vdW-DF2 single point, with a search for lower electronic states, 2 runs (104 to 109 atoms): 643 to 1,055 s each on 16 vCPUs (Intel Xeon).", "optB88-vdW single point, with a search for lower electronic states, 2 runs (104 to 109 atoms): 377 to 1,354 s each on 16 vCPUs (AMD EPYC, Intel Xeon).", "RPBE single point, with a search for lower electronic states, 2 runs (104 to 109 atoms): 301 to 414 s each on 16 vCPUs (AMD EPYC, Intel Xeon).", "rev-vdW-DF2 single points on 3 structures in the DFT code, with a search for lower electronic states (109 atoms): 516 s on 32 vCPUs (AMD EPYC).", "optB88-vdW single points on 3 structures in the DFT code, with a search for lower electronic states (109 atoms): 514 s on 32 vCPUs (AMD EPYC).", "RPBE single points on 3 structures in the DFT code, with a search for lower electronic states (109 atoms): 1,085 s on 32 vCPUs (Intel Xeon).", "rev-vdW-DF2 single points on 3 structures in the DFT code, with a search for lower electronic states (109 atoms): 1,225 s on 16 vCPUs (AMD EPYC).", "optB88-vdW single points on 3 structures in the DFT code, with a search for lower electronic states (109 atoms): 1,247 s on 16 vCPUs (AMD EPYC).", "RPBE single points on 3 structures in the DFT code, with a search for lower electronic states (109 atoms): 1,222 s on 16 vCPUs (Intel Xeon).", "r²SCAN+rVV10 force constants by finite differences in the DFT code, 5 runs (104 to 109 atoms): 271 to 1,462 s each on 16 vCPUs (AMD EPYC).", "r²SCAN+rVV10 force constants by finite differences in the DFT code (5 atoms): 143 s on 8 vCPUs (AMD EPYC)."]}